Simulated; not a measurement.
{"formula": "Sc3AuAl3Si2", "space_group": "P-62m", "property": "electric field gradients and quadrupole couplings", "method": {"name": "r²SCAN", "program": "dft", "known_error": "These runs use's own PAW data, which differ from the ground state's."}, "notes": ["The gradients are for atoms at rest. Vzz is the tensor's principal value of largest size. A coupling is the size of eQVzz/h, for the isotope's tabulated quadrupole moment Q (Stone, IAEA, INDC(NDS)-0833, 2021).", "Spin–orbit coupling is left out, which can move the gradients at and beside Au. In our tests it moved some heavy elements' by next to nothing, and Bi's in Bi₂Se₃ by over half."], "caution": "Some of these results are doubtful; see the notes after them.", "structure": {"cell": {"a": 6.674, "c": 4.065}, "sites": [["Sc", "3f", 0.4205, 0, 0], ["Au", "1a", 0, 0, 0], ["Al", "3g", 0.7518, 0, 0.5], ["Si", "2d", "1/3", "2/3", 0.5]], "relaxed_in": "r²SCAN", "starting_structure": "a calculated one from the Alexandria database"}, "values": {"sites": {"Sc": {"Vzz_1e21_V_per_m2": 0.66, "asymmetry": 0.45, "isotope": "45Sc", "quadrupole_coupling_size_MHz": 3.5, "highest_NQR_line_MHz": 0.733}, "Au": {"Vzz_1e21_V_per_m2": -6.59, "asymmetry": 0.0, "Vzz_axis": "along c", "isotope": "197Au", "quadrupole_coupling_size_MHz": 87.1, "highest_NQR_line_MHz": 43.6}, "Al": {"Vzz_1e21_V_per_m2": -0.51, "asymmetry": 0.03, "isotope": "27Al", "quadrupole_coupling_size_MHz": 1.81, "highest_NQR_line_MHz": 0.542}, "Si": {"Vzz_1e21_V_per_m2": -2.61, "asymmetry": 0.0}}}, "ground_state": {"method": "r²SCAN", "program": "dft", "energy_above_hull_meV_per_atom": 0, "magnetic_order": "none"}, "notes_on_the_results": {"notes": ["By Löwdin's projections in the DFT code, Au's d orbitals hold 9.51 electrons, and dxy + dx²−y² − (dxz + dyz)/2 − dz² is +0.04, with z along the axis of Vzz. These counts move charge from anions to cations, so they compare only between sites with like neighbours, and to about 0.03 electron. A positive imbalance makes Vzz more positive, but uneven p orbitals, which aren't counted, often outweigh it.", "The gradient at Au is less sure than the known error says. Those of linear gold(I) were 11 to 38% too small, and those of square-planar gold(III) up to 1.9 mm/s off, most of all where the measured one is near zero.", "At Sc, Al and Si, a coarser mesh of k-points may change the gradient by up to a quarter, or by 0.04 × 10²¹ V/m² where it is small."]}, "run_times": {"this_property": ["r²SCAN single point with electric field gradients (9 atoms, 2,880 k-points): 88 s on 4 vCPUs (Intel Xeon).", "r²SCAN single point with electric field gradients on a coarser k-mesh as a check (9 atoms, 1,600 k-points): 31 s on 4 vCPUs (Intel Xeon).", "r²SCAN single point (9 atoms, 768 k-points): 22 s on 4 vCPUs (AMD EPYC).", "Together these used 9.4 vCPU-minutes."]}}